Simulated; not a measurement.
{"formula": "KH2PO4", "space_group": "P2/c", "property": "electric field gradients and quadrupole couplings", "method": {"name": "r²SCAN", "program": "dft", "known_error": "In our tests on 74 crystals, 83 quadrupole couplings of various elements lay typically 10% from the measured ones, and within 25% four times in five, though small ones can be far off."}, "notes": ["The gradients are for atoms at rest. Vzz is the tensor's principal value of largest size. A coupling is the size of eQVzz/h, for the isotope's tabulated quadrupole moment Q (Stone, IAEA, INDC(NDS)-0833, 2021). A site's number counts its element's sites in the structure's order.", "Our tests had no ²H. Where water or a CH₃, NH₃ or NH₄ group turns, a measured coupling is an average, and can be far smaller.", "The remaining notes are on the crystal's structure and ground state.", "The gap in r²SCAN is typically 20 to 30% too narrow, by our tests."], "caution": "Some of these results are doubtful; see the notes after them.", "values": {"sites": {"K1": {"Vzz_1e21_V_per_m2": -4.26, "asymmetry": 0.28, "Vzz_axis": "towards a neighbouring O", "isotope": "39K", "quadrupole_coupling_size_MHz": 6.21, "highest_NQR_line_MHz": 3.15}, "K2": {"Vzz_1e21_V_per_m2": -0.78, "asymmetry": 0.42, "Vzz_axis": "at 25° to its shortest bond (to O)", "isotope": "39K", "quadrupole_coupling_size_MHz": 1.13, "highest_NQR_line_MHz": 0.584}, "H1": {"Vzz_1e21_V_per_m2": 2.46, "asymmetry": 0.11, "isotope": "2H", "quadrupole_coupling_size_MHz": 0.17, "highest_NQR_line_MHz": 0.132}, "H2": {"Vzz_1e21_V_per_m2": 3.26, "asymmetry": 0.09, "isotope": "2H", "quadrupole_coupling_size_MHz": 0.225, "highest_NQR_line_MHz": 0.174}, "P1": {"Vzz_1e21_V_per_m2": -5.14, "asymmetry": 0.76}, "P2": {"Vzz_1e21_V_per_m2": -7.07, "asymmetry": 0.59}, "O1": {"Vzz_1e21_V_per_m2": 8.29, "asymmetry": 0.15, "isotope": "17O", "quadrupole_coupling_size_MHz": 5.13, "highest_NQR_line_MHz": 1.53}, "O2": {"Vzz_1e21_V_per_m2": 11.8, "asymmetry": 0.92, "isotope": "17O", "quadrupole_coupling_size_MHz": 7.32, "highest_NQR_line_MHz": 1.96}, "O3": {"Vzz_1e21_V_per_m2": 10.6, "asymmetry": 0.98, "isotope": "17O", "quadrupole_coupling_size_MHz": 6.59, "highest_NQR_line_MHz": 1.75}, "O4": {"Vzz_1e21_V_per_m2": 7.07, "asymmetry": 0.02, "isotope": "17O", "quadrupole_coupling_size_MHz": 4.38, "highest_NQR_line_MHz": 1.31}}}, "structure": {"cell": {"a": 7.454, "b": 7.281, "c": 10.702, "beta": 135.76}, "sites": [["K", "2e", 0, 0.0143, 0.25], ["K", "2f", 0.5, 0.3282, 0.25], ["H", "4g", 0.1564, 0.295, 0.6011], ["H", "4g", 0.2874, 0.3571, 0.4474], ["P", "2e", 0, 0.5516, 0.25], ["P", "2f", 0.5, 0.8811, 0.25], ["O", "4g", 0.0419, 0.3425, 0.8895], ["O", "4g", 0.2375, 0.4171, 0.3436], ["O", "4g", 0.2768, 0.2577, 0.5918], ["O", "4g", 0.4099, 0.015, 0.8164]], "relaxed_in": "r²SCAN", "starting_structure": "a calculated one from the Materials Project"}, "ground_state": {"method": "r²SCAN", "program": "dft", "energy_above_hull_meV_per_atom": 34, "magnetic_order": "none"}, "notes_on_the_results": {"notes": ["Where the asymmetry is near 1, Vzz's sign and axis say little.", "The remaining notes are on the crystal's structure and ground state.", "The crystal lies 34 meV per atom above another structure of this formula, a measured one (COD 1008175) in space group Fdd2."]}, "run_times": {"this_property": ["r²SCAN single point with electric field gradients (32 atoms, 96 k-points): 7 s on 16 vCPUs (AMD EPYC)."]}}